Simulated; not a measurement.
{"material": "amorphous As₇Sb₇Te₈₆", "nominal_atomic_percent": {"As": 7.0, "Sb": 7.0, "Te": 86.0}, "how_its_cells_were_made": "A learned potential (a NEP) cooled 6 melts of about 100 atoms (starting temperature 1200 K) at 0.7 to 2.1 K/ps, under 0.3 GPa, and another, PET-MAD, annealed them. VASP, in r²SCAN+rVV10 without spin, then relaxed each glass's atoms and volume at 0 K. The melts were cooled under a load, which was chosen to bring six trial glasses near their measured densities. So fast a quench leaves more disorder than a real glass has, and the composition may really crystallise or unmix.", "cell": "Number 6 of 6. One cell's values scatter about the glass's.", "atoms_in_the_cell": {"As": 7, "Sb": 7, "Te": 86}, "structure": {"method": "A learned potential's quench, last relaxed in r²SCAN+rVV10 by our DFT code.", "cubic_cell_side_angstrom": 15.279, "positions_angstrom": {"As": [[1.47, 4.8, 1.39], [11.73, 11.25, 4.2], [7.28, 12.88, 13.14], [1.65, 10.7, 1.82], [0.7, 2.51, 9.51], [13.7, 10.31, 3.03], [13.7, 4.17, 3.4]], "Sb": [[2.18, 0.9, 0.2], [6.33, 3.5, 6.83], [9.3, 6.13, 0.12], [8.7, 4.28, 3.62], [8.54, 0.78, 9.41], [8.4, 0.49, 5.56], [5.39, 10.92, 4.34]], "Te": [[4.67, 5.79, 13.34], [1.08, 0.56, 6.18], [5.71, 9.33, 6.75], [9.54, 14.92, 13.94], [15.21, 12.45, 14.39], [8.16, 12.28, 7.69], [5.66, 9.72, 0.24], [14.96, 1.87, 1.17], [7.06, 5.1, 1.44], [6.98, 13.95, 2.02], [5.28, 11.03, 12.73], [10.79, 3.01, 1.88], [4.28, 7.21, 11.01], [0.66, 1.6, 11.96], [12.92, 13.33, 0.53], [14.42, 8.02, 4.16], [6.82, 2.9, 11.32], [10.28, 9.11, 5.0], [7.87, 7.23, 13.19], [12.11, 6.79, 10.61], [9.85, 9.23, 13.32], [13.24, 4.48, 9.89], [8.6, 11.03, 11.61], [2.47, 9.26, 11.52], [0.53, 6.74, 8.47], [6.32, 0.22, 7.66], [2.97, 6.96, 1.94], [1.68, 11.9, 5.38], [12.39, 6.95, 13.49], [6.27, 4.87, 9.45], [12.32, 1.44, 7.42], [7.2, 6.11, 5.81], [10.43, 14.45, 7.73], [14.14, 6.4, 1.92], [2.99, 3.28, 12.71], [13.1, 0.62, 14.8], [11.26, 2.51, 10.73], [11.37, 12.88, 11.64], [11.98, 5.03, 5.18], [12.34, 8.07, 7.21], [10.89, 0.66, 3.34], [6.83, 13.87, 10.73], [2.7, 1.24, 8.32], [7.6, 1.52, 14.62], [1.41, 8.68, 0.23], [5.62, 14.79, 14.97], [3.09, 8.09, 7.56], [6.44, 8.66, 2.9], [12.93, 10.72, 10.93], [3.09, 12.73, 13.1], [2.15, 14.23, 2.35], [13.46, 14.91, 11.38], [9.52, 6.26, 7.61], [3.42, 5.41, 6.73], [2.98, 13.54, 10.42], [9.11, 2.83, 7.07], [4.59, 5.65, 4.26], [0.76, 12.11, 9.6], [0.01, 8.08, 10.91], [9.19, 9.5, 2.21], [14.13, 10.11, 13.4], [12.06, 9.82, 1.1], [14.38, 14.22, 8.87], [2.07, 2.42, 4.36], [0.38, 4.52, 5.11], [4.43, 11.23, 8.53], [10.28, 10.29, 8.19], [8.14, 12.11, 4.92], [2.55, 9.52, 4.08], [13.63, 4.56, 14.11], [3.99, 13.04, 6.41], [14.43, 9.95, 7.05], [13.21, 0.83, 4.86], [12.76, 12.11, 6.46], [4.0, 11.81, 1.17], [4.49, 1.32, 11.33], [4.36, 15.1, 3.71], [9.51, 4.55, 11.49], [9.3, 12.95, 0.7], [3.69, 3.06, 1.17], [10.09, 3.63, 14.13], [1.97, 4.73, 10.22], [1.02, 5.45, 14.12], [6.71, 2.21, 3.91], [8.59, 8.32, 9.22], [10.78, 6.8, 3.38]]}}, "density": {"method": "The volume that VASP's r²SCAN+rVV10 gave after the learned potential's quench.", "known_error": "It was about 4% under the measured density in 32 chalcogenide glasses and films.", "g_per_cm3": 5.75}, "thermal_conductivity": {"method": "Calculated by the harmonic theory of Allen and Feldman, in r²SCAN+rVV10 without spin, by our plane-wave PAW DFT code. That relaxed the cell's atoms again at its volume, to 0.003 eV/Å, and found its force constants by perturbation theory, at 300 eV and Γ. They were interpolated to 4×4×4 wavevectors. The long-ranged forces of the Born charges are left out in this cell, where the filled and empty levels at that k-point, which may be a defect's, lie within 0.5 eV, and the levels there are smeared by 0.05 eV. A mode's diffusivity sums its couplings to the others by the heat flux, and we gave that sum's delta function a Gaussian's standard deviation of 0.25 meV, which is four spacings of the lower half of the modes. The modes have Bose–Einstein statistics, and the structure is frozen at every temperature. Anharmonicity, the long free paths of sound waves, any electrons' heat and a film's interfaces are left out.", "known_error": "It usually reads low, and it failed its check on changes. For about 35 chalcogenide glasses and films at room temperature, it gave a median of about 0.75 of the measured value, and 0.6 to 1.15 for eight in ten. Most bulk selenides read about 0.7, as did Ge₂Sb₂Te₅, the best-measured film, while one laboratory's films and two Te-rich glasses mostly read high. It followed the changes among bulk Ge–Ga–Se glasses, but among like tellurides it did worse than assuming none. Other temperatures are unchecked, and many such glasses soften or crystallise below 600 K.", "at_300_k_w_per_m_k": 0.142, "along_x_y_and_z_at_300_k_w_per_m_k": [0.148, 0.141, 0.136], "by_temperature_w_per_m_k": {"100 K": 0.134, "150 K": 0.139, "200 K": 0.14, "250 K": 0.141, "300 K": 0.142, "400 K": 0.142, "500 K": 0.142, "600 K": 0.142}}, "notes_on_the_results": {"remarks": ["2 of the 6 melts showed Bragg peaks at first, and ended amorphous only when cooled again, faster."]}, "run_times": ["r²SCAN+rVV10 relaxation, perturbation theory and Allen–Feldman sums in our DFT code (100 atoms): 3,604 s on 16 vCPUs (AMD EPYC)."]}